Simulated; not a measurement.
{"formula": "Pt4Sn", "space_group": "I4/m", "property": "Mössbauer parameters", "of": {"nucleus": "119Sn"}, "method": {"name": "r²SCAN", "program": "dft", "known_error": "In our tests its isomer shifts missed 27 measured ones by 0.12 mm/s on average, and its splittings were typically a quarter off, and too large for tin(II)."}, "notes": ["The parameters are for atoms at rest. Velocities are for the γ ray of 23.87 keV. The splitting has the sign of eQVzz, for the excited level's tabulated quadrupole moment Q of −132 mb (Stone, IAEA, INDC(NDS)-0833, 2021).", "The isomer shift is against CaSnO₃ or SnO₂, from the density at the nucleus by a straight line that is fitted to the measured shifts of 27 sites. How well it ranks similar crystals hasn't been tested.", "Spin–orbit coupling is left out, which can move the gradients at and beside Pt and Sn. In our tests it moved some heavy elements' by next to nothing, and Bi's in Bi₂Se₃ by over half."], "values": {"sites": {"Sn": {"isomer_shift_mm_per_s": 1.06, "quadrupole_splitting_mm_per_s": -0.13, "Vzz_1e21_V_per_m2": 1.55, "asymmetry": 0, "Vzz_axis": "along c"}}}, "structure": {"cell": {"a": 6.284, "c": 4.095}, "sites": [["Pt", "8h", 0.1971, 0.401, 0], ["Sn", "2a", 0, 0, 0]], "relaxed_in": "r²SCAN", "starting_structure": "a calculated one from the Alexandria database"}, "ground_state": {"method": "r²SCAN", "program": "dft", "energy_above_hull_meV_per_atom": 88, "magnetic_order": "none"}, "notes_on_the_results": {"notes": ["By Löwdin's projections, Sn's valence shell holds 1.32 s and 2.75 p electrons, of which the p orbital along the axis of Vzz holds 0.90 electrons, and the two across it 0.93 each on average. These counts move charge from anions to cations, so they compare only between sites with like neighbours, and to about 0.03 electron. In our tests an imbalance of under 0.2 electron followed the gradient poorly. In a few test crystals an s electron was worth about +3.6 mm/s of shift, and a p electron −0.4."]}, "run_times": {"this_property": ["r²SCAN single point with electric field gradients (5 atoms, 5,324 k-points): 25 s on 16 vCPUs (Intel Xeon).", "r²SCAN single point with electric field gradients (5 atoms, 2,592 k-points): 28 s on 4 vCPUs (Intel Xeon).", "r²SCAN single point (5 atoms, 1,215 k-points): 24 s on 4 vCPUs (Intel Xeon).", "Together these used 10 vCPU-minutes."]}}